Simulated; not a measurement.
{"formula": "Hf2Cr3Si", "space_group": "R-3m", "property": "magnetic ground state among collinear orders", "method": {"name": "r²SCAN", "program": "dft", "known_error": "On metals of V to Ni other than oxides and halides in our tests, it told rightly whether a magnet has a net moment or is an antiferromagnet in 82 of 96, made strong magnets' net moments 14% too large on average, and gave moments to 13 of 22 that have no magnetic order. Its competing phases and elements may have used any of our builds. Put on one zero, their energies agreed within 0.13 meV per atom in nine of ten, but about one magnetic run in fifty ended in another state."}, "notes": ["The moments are spins alone, and a site's is that within a sphere whose radius is about 0.4 of its atom's shortest bond.", "The values with spin–orbit coupling rest on a further run, with no atom moved and the spins started along c. All the others leave it out.", "r²SCAN puts the magnetic metals Cr, Fe and Co too low in energy beside many of their compounds, so one that has been made can seem unstable, most of all where that element is among its competing phases.", "Plain r²SCAN's moments in the antiferromagnetic metals that we tested were about right where the measured ones are large, but 1 to 2 μB too high where those are about 2 μB or less. Plain r²SCAN also gives moments, small or large, to many metals that have no magnetic order."], "caution": "Some of these results are doubtful; see the notes after them.", "structure": {"cell": {"a": 4.974, "c": 12.483}, "sites": [["Hf", "6c", 0, 0, 0.3781], ["Cr", "9d", 0.5, 0, 0.5], ["Si", "3a", 0, 0, 0]], "relaxed_in": "r²SCAN", "starting_structure": "a calculated one from the Alexandria database"}, "values": {"magnetic_order": "antiferromagnetic", "kind_of_order_is_decided_in_this_method": true, "net_moment_μB_per_formula_unit": 0.0, "site_moments_μB": {"Cr": [1.57, -1.57, 0.9, -0.9]}, "with_spin_orbit": {"sizes_of_spin_moments_μB": {"Cr": {"from": 0.91, "to": 1.59}}}, "without_it_on_the_same_k_points": {"sizes_of_spin_moments_μB": {"Cr": {"from": 0.91, "to": 1.6}}}, "list_of_orders": [{"order": "spins opposed in 2/3 of the Cr–Cr pairs at 2.46 Å and 2/3 at 4.40 Å (0.5 to 0.9 μB on Cr)", "energy_meV_per_magnetic_atom": -2.3}, {"order": "the ground state's order (spins opposed in 2/3 of the Cr–Cr pairs at 2.46 Å and 1/3 at 4.40 Å)", "energy_meV_per_magnetic_atom": -0.4}, {"order": "no moments", "energy_meV_per_magnetic_atom": 0}]}, "ground_state": {"method": "r²SCAN", "program": "dft", "energy_above_hull_meV_per_atom": 202}, "notes_on_the_results": {"notes": ["By their coarse meshes of k-points, the list's energies can be several meV off.", "Another structure of this formula, one from the Materials Project in space group P6_3/mmc, lies 31 meV per atom below the crystal.", "Spins are opposed in 2/3 of the Cr–Cr pairs at 2.49 Å.", "This is the lowest state found from 14 collinear starts. The list's distances and energies, per Cr, are from rougher runs with fewer k-points, on the structure relaxed from parallel spins. With the two compared states relaxed and with the full k-points, this state lies 4.5 meV per Cr below the state without moments. The order that is lowest in the list ends 0.4 meV per Cr above this one.", "In its magnetic order, a distortion strains the crystal by up to 0.4%, which is averaged out in the structure that is given."]}}